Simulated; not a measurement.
{"formula": "Hf6NiAs2", "space_group": "P-62m", "property": "plasma frequency and Fermi velocity", "method": {"name": "r²SCAN", "program": "The DFT code and BoltzTraP2 26.3.1", "known_error": "In our tests on 28 metals, its plasma frequencies missed the measured ones by 13% in the median and were mostly too high, most of all in the magnets Fe and FeSn, at 1.7 and 2.6 times the measured."}, "notes": ["BoltzTraP2 interpolated the bands from 120 irreducible k-points. The sums over the Fermi surface are at 300 K, without spin–orbit coupling. The plasma frequency is Drude's, unscreened. All electrons are taken to have one mean free path λ, which isn't calculated. Correlations that make electrons heavier are left out."], "structure": {"cell": {"a": 7.406, "c": 3.545}, "sites": [["Hf", "3f", 0.4087, 0, 0], ["Hf", "3g", 0.7526, 0, 0.5], ["Ni", "1a", 0, 0, 0], ["As", "2d", "1/3", "2/3", 0.5]], "relaxed_in": "r²SCAN", "starting_structure": "a calculated one from the Alexandria database"}, "values": {"plasma_frequency_eV": 3.43, "rms_fermi_velocity_1e5_m_per_s": 3.81, "resistivity_times_mean_free_path_1e-16_ohm_m2": 16.2, "lowest_plasma_frequency_eV": 1.77, "highest_plasma_frequency_eV": 5.39, "resistivity_times_mean_free_path_along_best_axis_1e-16_ohm_m2": 6.69, "resistivity_times_mean_free_path_along_worst_axis_1e-16_ohm_m2": 56.8}, "ground_state": {"method": "r²SCAN", "program": "dft", "energy_above_hull_meV_per_atom": 0, "magnetic_order": "none"}, "notes_on_the_results": {"notes": ["The plasma frequency is 1.77 eV in the ab plane and 5.39 along c, with a root mean square of 3.43. On their own k-mesh, these sums have 0.58 states per eV and atom at the Fermi level.", "The resistivity times λ is 56.8 × 10⁻¹⁶ Ω m² in the ab plane and 6.69 along c, with a harmonic mean of 16.2."]}, "run_times": {"this_property": ["r²SCAN single point with band energies, 2 runs (9 atoms, 297 k-points): 36 s (bands at 56 k-points) and 42 s (bands at 120 k-points) on 4 vCPUs (AMD EPYC).", "r²SCAN single point with band energies (9 atoms, 297 k-points, bands at 320 k-points): 47 s on 16 vCPUs (AMD EPYC).", "BoltzTraP2, band interpolation and Boltzmann transport, 2 runs (9 atoms, 7 bands): 4 s (56 irreducible k-points) and 4 s (120 irreducible k-points) on 4 vCPUs (AMD EPYC).", "Together these used 18 vCPU-minutes."]}}